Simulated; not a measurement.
{"formula": "Sc3Ru3GaGe2", "space_group": "P-62m", "property": "electric field gradients and quadrupole couplings", "method": {"name": "r²SCAN", "program": "dft", "known_error": "In our tests on 74 crystals, 83 quadrupole couplings of various elements lay typically 10% from the measured ones, and within 25% four times in five, though small ones can be far off."}, "notes": ["The gradients are for atoms at rest. Vzz is the tensor's principal value of largest size. A coupling is the size of eQVzz/h, for the isotope's tabulated quadrupole moment Q (Stone, IAEA, INDC(NDS)-0833, 2021)."], "caution": "Some of these results are doubtful; see the notes after them.", "structure": {"cell": {"a": 6.997, "c": 3.415}, "sites": [["Sc", "3f", 0.3944, 0, 0], ["Ru", "3g", 0.7399, 0, 0.5], ["Ga", "1a", 0, 0, 0], ["Ge", "2d", "1/3", "2/3", 0.5]], "relaxed_in": "r²SCAN", "starting_structure": "a guess, made by putting other elements into another crystal's structure, and relaxing or resizing it with learned potentials"}, "values": {"sites": {"Sc": {"Vzz_1e21_V_per_m2": -2.15, "asymmetry": 0.55, "isotope": "45Sc", "quadrupole_coupling_size_MHz": 11.5, "highest_NQR_line_MHz": 2.38}, "Ru": {"Vzz_1e21_V_per_m2": 6.54, "asymmetry": 0.0, "isotope": "101Ru", "quadrupole_coupling_size_MHz": 72.8, "highest_NQR_line_MHz": 21.8}, "Ga": {"Vzz_1e21_V_per_m2": -0.16, "asymmetry": 0.0, "Vzz_axis": "along c", "isotope": "69Ga", "quadrupole_coupling_size_MHz": 0.669, "highest_NQR_line_MHz": 0.335}, "Ge": {"Vzz_1e21_V_per_m2": 10.1, "asymmetry": 0.0, "isotope": "73Ge", "quadrupole_coupling_size_MHz": 47.9, "highest_NQR_line_MHz": 7.98}}}, "ground_state": {"method": "r²SCAN", "program": "dft", "energy_above_hull_meV_per_atom": 0, "magnetic_order": "none"}, "notes_on_the_results": {"notes": ["At Ga, a coarser mesh of k-points changes the gradient by 6%.", "By Löwdin's projections, Ga's p orbital along the axis of Vzz holds 0.78 electrons, and the two across it 0.88 each on average. These counts move charge from anions to cations, so they compare only between sites with like neighbours, and to about 0.03 electron. In our tests an imbalance of under 0.2 electron followed the gradient poorly.", "At Sc, Ru and Ge, a coarser mesh of k-points may change the gradient by up to a quarter, or by 0.04 × 10²¹ V/m² where it is small."]}, "run_times": {"this_property": ["r²SCAN single point with electric field gradients (9 atoms, 3,456 k-points): 25 s on 16 vCPUs (AMD EPYC).", "r²SCAN single point with electric field gradients (9 atoms, 1,539 k-points): 52 s on 4 vCPUs (AMD EPYC).", "r²SCAN single point (9 atoms, 735 k-points): 38 s on 4 vCPUs (AMD EPYC).", "Together these used 13 vCPU-minutes."]}}